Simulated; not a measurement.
{"formula": "Rb2NaWF6", "space_group": "Fm-3m", "property": "orbital make-up of the electronic states", "method": {"name": "r²SCAN+U (U = 3 eV on W), with Löwdin's projections of the states", "program": "our DFT code", "known_error": "In our tests on eleven compounds of Cr to Ni, VASP's U, which acts on other orbitals than our DFT code's, gave the d states 1 to 9 points more of the valence edge, in one made the lowest empty state another band's, and moved the d states' centre up by up to 0.4 eV and the anion's p down by up to 0.6 in the five where those were compared, while another choice of orbitals often changes a share by 10 to 60% of itself."}, "notes": ["Our DFT code projects the states on free atoms' orbitals, made orthogonal by Löwdin's method, and our own script averages over energy, so counts and shares are approximate.", "A shell's centre is the mean energy of the middle 80% of its filled states, over all its element's atoms, and its marks are the means around their 10% and 90% points. Its count includes its share of the bonds, so a formally empty shell has one too.", "What a shell has below the lowest energy that is counted, as in the 2s bands of N, O and F, is left out, so its count can be short.", "Energies are from the valence-band top, and states are counted down to −12 eV, or −17 for Rb 4p. A shell may have gaps between its marks, so its centre is a mean and needn't be a level. Weight in a distant band can pull a mark far out, and the centre too.", "The U lowers the filled states of the shell that it acts on and raises the empty ones, so these figures depend on its size.", "The shares of the highest filled and the lowest empty state are means over any states that are degenerate with them. Those within 0.3 eV can differ, since a flatter band nearby can outweigh that state.", "These states are calculated without spin–orbit coupling, which would split Rb 4p and W 5d.", "The remaining notes are on the crystal's structure and ground state.", "The gap in r²SCAN+U may be too narrow, but a U on Mo or W can also open a gap in a crystal that is really a metal.", "The magnetic orders were compared without spin–orbit coupling, which is strong on W, and can change which is lowest.", "r²SCAN+U can choose the wrong magnetic order, or give one to a crystal that really has none."], "caution": "Some of these results are doubtful; see the notes after them.", "values": {"filled_shells": {"Rb 4p": {"electrons_per_atom": 6.0, "centre_eV": -10.51, "lower_mark_eV": -10.6, "upper_mark_eV": -10.4}, "W 5d": {"electrons_per_atom": 3.8, "centre_eV": -2.55, "lower_mark_eV": -6.2, "upper_mark_eV": 0.0}, "F 2p": {"electrons_per_atom": 5.7, "centre_eV": -4.9, "lower_mark_eV": -6.2, "upper_mark_eV": -4.1}}, "shares_within_0.3_eV_of_the_valence_band_top_percent": {"W 5d": 71, "F 2p": 27, "the rest": 2}, "shares_within_0.3_eV_of_the_conduction_band_bottom_percent": {"F 2p": 2, "the rest": 98}, "shares_of_the_highest_filled_state_percent": {"W 5d": 70, "F 2p": 29, "the rest": 1}, "shares_of_the_lowest_empty_state_percent": {"F 2p": 1, "the rest": 99}, "other_spins_edge_below_the_valence_band_top_eV": 3.9, "other_spins_edge_above_the_conduction_band_bottom_eV": 0.41, "top_and_bottom_have_opposite_spins": false}, "structure": {"cell": {"a": 8.632}, "sites": [["Rb", "8c", 0.25, 0.25, 0.25], ["Na", "4a", 0, 0, 0], ["W", "4b", 0.5, 0.5, 0.5], ["F", "24e", 0.2598, 0, 0]], "relaxed_in": "r²SCAN+U (U = 3 eV on W)", "starting_structure": "a calculated one from the Alexandria database"}, "ground_state": {"method": "r²SCAN+U", "program": "our DFT code", "energy_above_hull_meV_per_atom": 0, "magnetic_order": "ferromagnetic", "kind_of_order_is_decided_in_this_method": false}, "notes_on_the_results": {"notes": ["The highest energy at which Rb 4p holds most of the states is −10.33 eV, and the next band begins 3.45 eV above that.", "The rest of the states lies in shells that aren't named, such as most elements' outer s, or in no orbital, as between the atoms. At the conduction-band bottom it is so large that the named shells are a poor description. Most metals' empty p shells aren't projected on, so their neighbours' counts and shares take in part of that weight.", "The remaining notes are on the crystal's structure and ground state.", "The lowest calculated mixture of competing phases rests on the fitted energy of W, with which that metal's compounds are usually off by 0.1 eV for each of its atoms, and seldom by over 0.3. Alloys and other metal-rich compounds of W are left out in r²SCAN+U, and one of them might lower the mixture.", "The magnetic order is undecided, since the lowest states are too close to rank with confidence.", "The gap depends on the order: in r²SCAN+U and on the same k-points, another state, with opposed spins and no net moment, has a gap that is 0.18 eV wider."]}, "run_times": {"this_property": ["Our DFT code, r²SCAN+U single point with density of states (10 atoms, 5×5×5 k-mesh, 11×11×11 k-mesh for the density of states, spin-polarised): 10 s on 16 vCPUs (Intel Xeon)."]}}